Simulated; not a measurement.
{"formula": "Fe3Co", "space_group": "R-3m", "property": "optical response and colour of a metal", "method": {"name": "r²SCAN", "program": "dft", "known_error": "In our tests on 21 metals, its reflectance near 633 nm missed the measured one by 4 percentage points in the median, but by 19 to 28 in copper, TiN and AuAl₂, and in an earlier test by 38 in VN."}, "notes": ["The spectrum is that of independent particles, without local fields or spin–orbit coupling. The free electrons' damping isn't calculated, but taken as 0.1 eV. The transitions between bands are smeared by 0.1 eV, and their lifetimes, which would smooth peaks and dips, are left out.", "A reflectance is a flat surface's at normal incidence, and the colour is that of its mirror reflection in daylight. They and ε are means over polarisations. The film is free-standing and has that mean ε, and the sunlight is AM1.5G. The sphere is far smaller than the wavelength, and a value for a range is a mean over photon energy.", "These are the figures of the magnetic order that is given, and can change much with that order. The plasma energy and colour can be far off if the moments are false.", "The lowest plasmon is taken as the first energy at which ε₁ rises through zero with an ε₂ under 2, or under 5 if that zero is sharp. The strongest peak of energy loss can lie far higher.", "The remaining notes are on the crystal's structure and ground state.", "r²SCAN puts the magnetic metals Cr, Fe and Co too low in energy beside many of their compounds, so one that has been made can seem unstable, most of all where that element is among its competing phases.", "r²SCAN can give a metal moments that are too large, or that the real one lacks, and can choose the wrong order."], "caution": "The crystal's structure or ground state is in some doubt; see the notes after the results.", "values": {"unscreened_plasma_energy_of_free_electrons_eV": 6.35, "least_unscreened_plasma_energy_over_polarisations_eV": 6.24, "polarisation_of_plasmon_and_onset": "none, as they are those of the mean ε", "lowest_plasmon_eV": 7.05, "interband_onset_eV": null, "reflectance_percent": {"450 nm": 54, "550 nm": 54, "633 nm": 54, "650 nm": 54}, "permittivity_at_633_nm": {"ε1": -0.75, "ε2": 19}, "interband_ε2": {"0.5 eV": 39, "0.75 eV": 32, "1 eV": 25, "1.25 eV": 22, "1.5 eV": 20, "2 eV": 19, "3 eV": 16, "5 eV": 5.5}, "plasmonic_quality_−ε1/ε2_at_633_nm": 0.04, "colour_CIELAB": {"L*": 78, "a*": 0, "b*": 0, "C*": 0}, "sunlight_absorbed_by_an_opaque_piece_percent": 37, "daylight_through_a_10_nm_film_percent": 23, "width_of_hyperbolic_range_eV": 0.0, "absorption_of_a_small_sphere_in_water_um2_per_um3": {"400 to 700 nm": 14, "700 to 1350 nm": 5.8}, "mean_interband_ε2_from_800_to_2500_nm": 27}, "structure": {"cell": {"a": 8.02, "c": 2.472}, "sites": [["Fe", "9d", 0.5, 0, 0.5], ["Co", "3b", 0, 0, 0.5]], "relaxed_in": "r²SCAN", "starting_structure": "a calculated one from the Alexandria database"}, "ground_state": {"method": "r²SCAN", "program": "dft", "energy_above_hull_meV_per_atom": 29, "magnetic_order": "ferromagnetic"}, "notes_on_the_results": {"notes": ["The free electrons' plasma energy is 6.35 eV (6.2 across c and 6.6 along c). The mean ε₁ first rises through zero at 3.36 eV, but with an ε₂ of 15 that is too damped to count as a plasmon. The lowest zero that is sharp, or has little loss, is the plasmon at 7.05 eV. By axis, the lowest plasmons are: 7.05 eV across c and 7.05 eV (a zero at 1.83 eV is too damped) along c.", "Up to 8 eV, the mean ε₂ of the transitions between bands has a local peak of 6.2 at 7.6 eV. It is already over 1 at 0.3 eV, the lowest energy that is looked at, so no onset is given. A clear window, in which it stays under 1 just above the plasmon, is looked for only where the plasmon lies under 5 eV.", "At 633 nm, by axis, ε is −1.8 + 19i across c and 1.4 + 19i along c. Depending on the polarisation, it reflects 55% across c and 51% along c, a contrast of 4 points.", "The absorption of a small sphere of it in water has no strong, clear peak between 0.5 and 5 eV, but rises to 86 μm² per μm³ by 5 eV. The sphere's plasmon needs ε₁ near −3.5 and a small ε₂.", "From 1.84 eV to 2.30 eV, ε₁ is negative for one polarisation and positive for another, and that is the widest of several such stretches. But to count as hyperbolic it has to be larger in size than ε₂ in both, and no such range is 0.05 eV wide. Within that stretch it comes nearest at 1.98 eV, where ε is −1.7 + 19i across c and 1.6 + 19i along c.", "The remaining notes are on the crystal's structure and ground state.", "Another structure of this formula, one from the Materials Project in space group P4/mmm, lies 23 meV per atom below the crystal."]}, "run_times": {"this_property": ["r²SCAN single point with independent-particle optics (4 atoms, 5,488 k-points, 36 empty bands, spin-polarised): 27 min on 16 vCPUs (AMD EPYC)."]}}